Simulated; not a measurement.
{"formula": "Bi3ScSe6", "space_group": "P2_1/m", "property": "electronic permittivity and Born charges", "method": {"name": "HSE06 perturbation theory, with the ions held, on the structure from r²SCAN+rVV10", "program": "dft", "known_error": "In our tests of HSE06 on 19 crystals without moments, the electronic permittivity was typically 2% from the measured one, and at worst 35% too low."}, "notes": ["The indices and the reflectance, at normal incidence, hold well below the gap and above the vibrations, and the polarisability is by Clausius and Mossotti's relation. A single permittivity is a mean over directions, and the single index and the reflectance follow from the mean electronic permittivity. The principal indices are listed lowest first, and the birefringence is their spread.", "Tensors have x along a and y in the plane of a and b, and a Born tensor is that of the atom at its site's listed position, with a row for each direction of the field. An element's sites are numbered in the structure's order.", "The structure's stability wasn't tested in HSE06.", "The remaining notes are on the crystal's structure and ground state.", "The ground state's band edges weren't searched for again with spin–orbit coupling, so its gap with that may be too wide. The ground state's two gaps alone don't show whether spin–orbit coupling has inverted the bands.", "Without spin–orbit coupling, the gap in r²SCAN+rVV10 of a compound of Pb, Bi or Po can be far wider than the real one, as it is in PbTe and Bi₂Te₃.", "With spin–orbit coupling a gap in r²SCAN+rVV10 is usually too narrow, unless the bands are inverted, so it needn't be nearer the real one than the gap without."], "caution": "Some of these results are doubtful; see the notes after them.", "values": {"electronic_permittivity": 12.8, "refractive_index": 3.58, "principal_refractive_indices": [3.435, 3.581, 3.708], "birefringence": 0.273, "reflectance_below_the_gap": 0.317, "electronic_polarisability_Å3_per_formula_unit": 52.1, "electronic_permittivity_tensor": [[13.7, 0, 0.1], [0, 12.8, 0], [0.1, 0, 11.8]], "born_charges_e": [{"site": "Bi1", "mean": 4.98, "tensor": [[4.62, 0, 1.17], [0, 5.37, 0], [0.5, 0, 4.97]]}, {"site": "Bi2", "mean": 4.29, "tensor": [[3.56, 0, 0.02], [0, 5.07, 0], [0.04, 0, 4.24]]}, {"site": "Bi3", "mean": 4.8, "tensor": [[5.88, 0, 1.68], [0, 5.27, 0], [2.71, 0, 3.25]]}, {"site": "Sc", "mean": 4.62, "tensor": [[5.04, 0, -0.45], [0, 5.22, 0], [-0.23, 0, 3.59]]}, {"site": "Se1", "mean": -3.5, "tensor": [[-2.86, 0, -1.03], [0, -4.45, 0], [-1.16, 0, -3.19]]}, {"site": "Se2", "mean": -3.07, "tensor": [[-2.02, 0, -0.23], [0, -3.4, 0], [0.22, 0, -3.79]]}, {"site": "Se3", "mean": -3.31, "tensor": [[-4.35, 0, -0.38], [0, -3.36, 0], [-0.14, 0, -2.22]]}, {"site": "Se4", "mean": -3.21, "tensor": [[-2.86, 0, -0.57], [0, -3.41, 0], [-0.79, 0, -3.36]]}, {"site": "Se5", "mean": -2.51, "tensor": [[-3.19, 0, -0.4], [0, -3.11, 0], [-0.24, 0, -1.24]]}, {"site": "Se6", "mean": -3.09, "tensor": [[-3.82, 0, 0.18], [0, -3.19, 0], [-0.91, 0, -2.24]]}]}, "structure": {"cell": {"a": 11.998, "b": 4.002, "c": 11.853, "beta": 106.01}, "sites": [["Bi", "2e", 0.018, 0.25, 0.3062], ["Bi", "2e", 0.4102, 0.25, 0.8518], ["Bi", "2e", 0.6626, 0.25, 0.5791], ["Sc", "2e", 0.8193, 0.25, 0.9659], ["Se", "2e", 0.0402, 0.25, 0.9043], ["Se", "2e", 0.2102, 0.25, 0.2216], ["Se", "2e", 0.3768, 0.25, 0.0726], ["Se", "2e", 0.4082, 0.25, 0.5886], ["Se", "2e", 0.7534, 0.25, 0.1869], ["Se", "2e", 0.8786, 0.25, 0.5279]], "relaxed_in": "r²SCAN+rVV10", "starting_structure": "a calculated one from the Alexandria database"}, "ground_state": {"method": "r²SCAN+rVV10", "program": "dft", "energy_above_hull_meV_per_atom": 85, "magnetic_order": "none"}, "notes_on_the_results": {"notes": ["Where the gap without exact exchange is narrow or closed, as it is here, HSE06's electronic permittivity can be far off. In our test on PbS, as HSE06 relaxed it, it was 24% too low.", "Spin–orbit coupling more than halves the gap in r²SCAN+rVV10, so these values, which leave it out, may be far off."]}, "run_times": {"this_property": ["HSE06 single point (20 atoms, 18 k-points): 31 s on 16 vCPUs (AMD EPYC).", "HSE06 DFPT permittivity and Born charges with their ground state (20 atoms, 18 k-points, further k-points of its own for the field's response): 21 min on 32 vCPUs (AMD EPYC).", "Together these used 11 vCPU-hours."]}}